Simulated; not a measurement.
{"formula": "MgAg3", "space_group": "P6_3/mmc", "property": "electric field gradients and quadrupole couplings", "method": {"name": "r²SCAN", "program": "dft", "known_error": "In our tests on 74 crystals, 83 quadrupole couplings of various elements lay typically 10% from the measured ones, and within 25% four times in five, though small ones can be far off."}, "notes": ["The gradients are for atoms at rest. Vzz is the tensor's principal value of largest size. A coupling is the size of eQVzz/h, for the isotope's tabulated quadrupole moment Q (Stone, IAEA, INDC(NDS)-0833, 2021)."], "caution": "Some of these results are doubtful; see the notes after them.", "values": {"sites": {"Mg": {"Vzz_1e21_V_per_m2": -0.08, "asymmetry": 0.0, "Vzz_axis": "along c", "isotope": "25Mg", "quadrupole_coupling_size_MHz": 0.403, "highest_NQR_line_MHz": 0.121}, "Ag": {"Vzz_1e21_V_per_m2": 1.56, "asymmetry": 0.88}}}, "structure": {"cell": {"a": 5.832, "c": 4.741}, "sites": [["Mg", "2c", "1/3", "2/3", 0.25], ["Ag", "6h", 0.8335, 0.667, 0.25]], "relaxed_in": "r²SCAN", "starting_structure": "a calculated one from the Alexandria database"}, "ground_state": {"method": "r²SCAN", "program": "dft", "energy_above_hull_meV_per_atom": 0, "magnetic_order": "none"}, "notes_on_the_results": {"notes": ["At Mg, a coarser mesh of k-points changes the gradient by 23%.", "At Ag, a coarser mesh of k-points may change the gradient by up to a quarter, or by 0.04 × 10²¹ V/m² where it is small.", "Where the asymmetry is near 1, Vzz's sign and axis say little."]}, "run_times": {"this_property": ["r²SCAN single point with electric field gradients (8 atoms, 3,332 k-points): 12 s on 16 vCPUs (AMD EPYC).", "r²SCAN single point with electric field gradients (8 atoms, 1,694 k-points): 21 s on 4 vCPUs (AMD EPYC).", "Together these used 4.6 vCPU-minutes."]}}